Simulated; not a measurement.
{"formula": "LaAgSb2", "space_group": "P4/nmm", "property": "Seebeck coefficient against doping and temperature", "of": {"carriers": "holes"}, "method": {"name": "Boltzmann equation at a constant relaxation time, on r²SCAN's bands with spin–orbit coupling and without rVV10", "program": "The DFT code and BoltzTraP2 26.3.1", "known_error": "In our tests on six undoped semimetals at 300 K, it had the wrong sign in four, and missed the measured coefficients by 9 to 177 μV/K. In later tests with the DFT code on ScAs and WSi₂, whose bands overlap by over 1 eV, it had the right signs, and missed their small coefficients by up to 7 μV/K. Our only test on a doped crystal whose bands overlap by over 0.1 eV in r²SCAN was Cu₃SbSe₄, which is really a semiconductor, and there it missed measured coefficients by up to 340 μV/K. Our checks add no k-points between the lines that a note describes, so a value can occasionally be off by several times what they show, above all where many bands cross near an edge, as in a supercell."}, "notes": ["Each mass is that of one parabolic band with as many holes and the same conductivity or Seebeck coefficient. Those are of the holes alone, and count the undoped crystal's own among them.", "While one sign of carrier conducts, the coefficient depends on how the relaxation time changes with energy, and not on its length. The second set of values has scattering in proportion to the density of states, which in doped crystals missed measurements by more, nearly always falling short, and sometimes had the wrong sign. Among undoped semimetals it had the measured sign in CoSi, NbP, NbAs, TaAs and ScAs, but on r²SCAN's bands not in Fe₂VAl.", "Doping only moves the Fermi level in the static crystal's bands, which is crude at 10²¹ per cm³. Phonon drag and polarons are left out, and whether the crystal can be so doped or so heated isn't calculated."], "caution": "Some of these results are doubtful; see the notes after them.", "structure": {"origin_choice": 2, "cell": {"a": 4.388, "c": 10.976}, "sites": [["La", "2c", 0.25, 0.25, 0.2612], ["Ag", "2a", 0.75, 0.25, 0], ["Sb", "2b", 0.75, 0.25, 0.5], ["Sb", "2c", 0.25, 0.25, 0.832]], "relaxed_in": "r²SCAN+rVV10", "starting_structure": "a calculated one from the Materials Project"}, "values": {"net_doping_per_cm3": [1e+18, 1e+19, 1e+20, 1e+21], "seebeck_coefficient_microvolt_per_K": {"300 K": [-19, -19, -22, -34], "600 K": [-28, -28, -31, -39], "900 K": [-29, -29, -31, -37]}, "seebeck_coefficient_with_scattering_by_density_of_states_microvolt_per_K": {"300 K": [-34, -35, -40, -60], "600 K": [-51, -52, -56, -80], "900 K": [-60, -60, -63, -85]}, "seebeck_coefficient_by_axis_microvolt_per_K": {"a": {"300 K": [-19, -19, -23, -37], "600 K": [-29, -29, -32, -42], "900 K": [-31, -31, -33, -41]}, "c": {"300 K": [12, 12, 12, null], "600 K": [null, null, null, null], "900 K": [null, null, null, null]}}, "conductivity_over_relaxation_time_1e18_per_ohm_m_s": {"300 K": [370, 360, 350, 220], "600 K": [350, 350, 340, 260], "900 K": [340, 340, 340, 280]}, "conductivity_over_relaxation_time_by_axis_1e18_per_ohm_m_s": {"a": {"300 K": [540, 540, 520, 320], "600 K": [510, 510, 500, 370], "900 K": [500, 500, 490, 410]}, "c": {"300 K": [20, 20, 20, null], "600 K": [null, null, null, null], "900 K": [null, null, null, null]}}, "undoped_seebeck_coefficient_microvolt_per_K": {"300 K": -18, "600 K": -28, "900 K": -29}, "undoped_seebeck_coefficient_with_scattering_by_density_of_states_microvolt_per_K": {"300 K": -34, "600 K": -51, "900 K": -60}, "undoped_seebeck_coefficient_by_axis_microvolt_per_K": {"a": {"300 K": -19, "600 K": -29, "900 K": -31}, "c": {"300 K": 12, "600 K": null, "900 K": null}}, "undoped_conductivity_over_relaxation_time_1e18_per_ohm_m_s": {"300 K": 370, "600 K": 350, "900 K": 340}, "undoped_conductivity_over_relaxation_time_by_axis_1e18_per_ohm_m_s": {"a": {"300 K": 540, "600 K": 510, "900 K": 500}, "c": {"300 K": 20, "600 K": null, "900 K": null}}, "undoped_carriers_of_each_sign_per_cm3": {"300 K": 8.9e+20, "600 K": 9.2e+20, "900 K": 9.9e+20}, "fermi_level_below_the_valence_band_top_eV": {"300 K": [0.52, 0.53, 0.54, 0.63], "600 K": [0.52, 0.52, 0.53, 0.62], "900 K": [0.5, 0.5, 0.51, 0.61]}, "conductivity_mass_in_electron_masses": {"300 K": [0.6, 0.6, 0.61, 0.6], "600 K": [0.58, 0.59, 0.59, 0.56], "900 K": [0.57, 0.57, 0.57, 0.57]}, "seebeck_mass_in_electron_masses": {"300 K": [0.66, 0.66, 0.71, 2.3], "600 K": [1.1, 1.1, 1.1, 1.9], "900 K": [1.3, 1.3, 1.3, 1.7]}, "overlap_of_these_bands_eV": 0.94}, "ground_state": {"method": "r²SCAN+rVV10", "program": "dft", "energy_above_hull_meV_per_atom": 0, "magnetic_order": "none"}, "notes_on_the_results": {"notes": ["The undoped crystal's own electrons and holes change the coefficient by 10 μV/K or more up to 10²¹ per cm³ at 300 K, up to 10²¹ at 600 K and up to 10²¹ at 900 K, and the second set's often at heavier doping and lower temperature too. Those values, of which some even have their sign reversed, hang on the overlap, and on giving electrons and holes the same relaxation time. r²SCAN can close a real gap.", "The bands have an overlap of 0.94 eV, against an overlap of 0.81 eV without spin–orbit coupling. A narrow gap or an overlap can change much with the method, and these results with it. r²SCAN puts empty f bands too low and filled ones too high, so these results would be unreliable if the narrow f bands of La lay near a band edge, which this calculation doesn't tell.", "Within 0.3 eV of their top, the valence bands have maxima at Γ (one valley) and at Z (one valley, 0.25 eV lower). Valleys with a barrier of under 15 meV between them count as one. Where two bands cross, the interpolation can make the crossing look like a valley.", "The sums count the calculated bands' states within 1.2 eV of the band edges, with BoltzTraP2's limit on the Fermi function's argument (fd._FD_XMAX) set to 60. For the second set, our script finds the mean squared velocity at each energy in bins of 0.005 meV, on up to eight randomly shifted k-meshes.", "BoltzTraP2 interpolated the bands from 1,609 k-points that symmetry leaves distinct, and misses further points in and around the overlap by about 6 meV. The crystal's lattice planes lie up to 11.0 Å apart, so each k-point near a band edge was put on a line of 16 across the zone, at right angles to those planes. As a check, the sums were repeated with lines of half as many, and with a Fourier series that is smoother from one line to the next, and on a coarser mesh of the interpolated bands, each time with other random shifts. That changes the given tables of Seebeck coefficients and conductivities by 5% or less, with a coefficient's size taken as at least 86 μV/K and at most 500. Any that it changes by over 5%, or doesn't give, is null, as is an axis's coefficient wherever its conductivity is. So is any mass or power factor that rests on one, or itself changes by over 10%, or whose best doping isn't settled.", "If the real crystal has a gap, even HSE06 may leave it too narrow or closed, since the structure was relaxed without one, which can move the bonds that set it.", "The undoped values hang on the overlap, and the coefficient above all on the assumption that electrons and holes have the same relaxation time.", "The values without an axis are for grains of all orientations side by side. It can conduct under 5% as well along c as it does at best, so the coefficient there is of little use, and a few carriers of the other sign can set it.", "No doping that was calculated gives the coefficient the carriers' own sign, so they have no power factor."]}, "run_times": {"this_property": ["r²SCAN single point, 2 runs (8 atoms): 8 s (64 k-points) and 16 s (384 k-points) on 4 vCPUs (AMD EPYC).", "r²SCAN single point with band energies (8 atoms, 200 k-points, bands at 121 k-points): 12 s on 16 vCPUs (AMD EPYC).", "r²SCAN+SOC single point with band energies, 8 runs (8 atoms, 256 k-points): from 27 s (bands at 30 k-points) to 2.2 min (bands at 243 k-points) on 16 vCPUs, summing to 11 min.", "BoltzTraP2, band interpolation and Boltzmann transport, 4 runs (8 atoms, 10 bands): from 53 s to 1.7 min (both of those: 1,609 irreducible k-points) on 4 vCPUs (AMD EPYC), summing to 4.8 min.", "BoltzTraP2, band interpolation and search for valleys (8 atoms, 10 bands, 643 irreducible k-points): 12 s on 4 vCPUs (AMD EPYC).", "Together these used 3.3 vCPU-hours."]}}